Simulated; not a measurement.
{"formula": "Na5NiO2S", "space_group": "P4/mmm", "property": "relaxed structure and formation energy", "method": {"name": "r²SCAN", "program": "dft", "known_error": "On compounds other than oxides and halides in our tests, it missed measured formation enthalpies by 0.06 eV per atom and volumes by 1.6% on average. Its competing phases and elements may have used any of our builds. Put on one zero, their energies agreed within 0.13 meV per atom in nine of ten, but about one magnetic run in fifty ended in another state."}, "notes": ["The hull is built from a list of measured and predicted phases of these elements, in the same method. Most of those were relaxed by a learned potential and then loosely by DFT, which in a few left the potential's cell as it was.", "In our tests the cohesive energies of 22 transition metals missed by 0.4 eV per atom on average, and a compound carries its elements' errors in proportion.", "A label such as Na1 counts that element's sites, in the structure's order.", "Our list of phases has no other structure of this formula, so none was compared.", "Its gap is called direct or indirect in the zone of the magnetic cell, which is twice as large as the crystal's primitive cell and folds its bands.", "r²SCAN can choose the wrong magnetic order, or give one to a crystal that really has none."], "caution": "Some of these results are doubtful; see the notes after them.", "values": {"formation_energy_eV_per_atom": -1.242, "energy_above_hull_meV_per_atom": 19, "cohesive_energy_eV_per_atom": 3.32, "band_gap_eV": 0.97, "gap_is_direct": false, "least_direct_gap_eV": 1.01, "density_g_per_cm3": 2.39, "volume_Å3_per_atom": 18.35, "magnetic_order": "antiferromagnetic", "kind_of_order_is_decided_in_this_method": true, "net_moment_μB_per_formula_unit": 0.0, "dimensions_of_bonding": 3, "is_polar": false, "nearest_neighbours_Å": {"Ni–O": 1.76, "Na–O": 2.25, "Na–S": 3.0}, "neighbours": {"Na1": "2 O at 2.25 Å (180° apart), 8 Na at 3.00 Å and 4 S at 3.21 Å [NaO₂S₄ octahedron, uneven bonds]", "Na2": "2 O at 2.29 Å (165° apart), 2 Na at 3.00 Å and 2 S at 3.00 Å [NaO₂S₂, with angles of 95, 98 and 165°]", "Ni": "2 O at 1.76 Å (180° apart)", "O": "1 Ni at 1.76 Å and 5 Na (1 at 2.25 and 4 at 2.29 Å) [ONiNa₅ octahedron, angles 83 to 97°]", "S": "12 Na (8 at 3.00 and 4 at 3.21 Å) [SNa₁₂ cuboctahedron]"}, "shortest_distances_of_other_pairs_Å": {"Na–Ni": 3.06}, "lowest_mixture_of_other_formulas": [{"formula": "Na2O", "space_group": "Fm-3m", "share_of_atoms": 0.333, "formation_energy_eV_per_atom": -1.356, "structure_is_from": "the Materials Project"}, {"formula": "Na2S", "space_group": "Fm-3m", "share_of_atoms": 0.333, "formation_energy_eV_per_atom": -1.274, "structure_is_from": "the Materials Project"}, {"formula": "Na2NiO2", "space_group": "Cmc2_1", "share_of_atoms": 0.278, "formation_energy_eV_per_atom": -1.385, "structure_is_from": "the Materials Project"}, {"formula": "Ni", "share_of_atoms": 0.056}], "energy_above_that_mixture_meV_per_atom": 19}, "measured": ["Measured at an unlisted temperature: a = 4.582 Å and c = 8.141 Å (Amann and Möller, Zeitschrift für anorganische und allgemeine Chemie 629, 1643, 2003; COD 1534550). The relaxed volume is 3.4% smaller. In the measured cell, the relaxed fractional coordinates put every atom within 0.02 Å of its measured place.", "Measured: volume 18.99 Å³/atom (diffraction)."], "structure": {"cell": {"a": 4.539, "c": 8.017}, "sites": [["Na", "1a", 0, 0, 0], ["Na", "4i", 0, 0.5, 0.2447], ["Ni", "1b", 0, 0, 0.5], ["O", "2g", 0, 0, 0.2808], ["S", "1c", 0.5, 0.5, 0]], "relaxed_in": "r²SCAN", "before_relaxation": {"source": "a measured one from the Crystallography Open Database", "space_group": "P4/mmm", "cell": {"a": 4.582, "c": 8.141}, "sites": [["Na", "1a", 0, 0, 0], ["Na", "4i", 0, 0.5, 0.2425], ["Ni", "1b", 0, 0, 0.5], ["O", "2g", 0, 0, 0.2809], ["S", "1c", 0.5, 0.5, 0]]}}, "notes_on_the_results": {"notes": ["A learned potential took the relaxation's first steps, and DFT finished it. Its relaxation looked for no distortion of lower symmetry, except any that an order of spins or orbitals brings. A separate calculation of its harmonic phonons, in the same method, gave an imaginary mode. That may mean that the crystal would distort at 0 K, but in a metal or a magnet it can also be only an error of that calculation. These values are for the structure as given.", "Through its 2 O and 4 S, Na1 shares faces with 8 Na, edges with 4 Na, and corners with 20 Na (Na–S–Na 122 to 180°). Through its 2 O and 2 S, Na2 shares faces with 2 Na, edges with 5 Na, and corners with 14 Na (Na–S/O–Na 98 to 180°). That count leaves out Ni.", "The formation energy is relative to bcc Na, ferromagnetic fcc Ni, O₂ molecules and orthorhombic S₈.", "The relaxed crystal is itself among the listed phases, one from the Materials Project, and the Materials Project or the COD lists a sample in its space group.", "In its magnetic order, a distortion shifts atoms by up to 0.03 Å, which is averaged out in the structure that is given.", "Without a U, the gap in r²SCAN of a compound with moments on an open d shell can be several times too narrow."]}, "run_times": {"relaxation_and_ground_state": ["r²SCAN single point, 5 runs (spin-polarised): from 13 s (9 atoms, 75 k-points) to 53 s (18 atoms, 96 k-points, light settings) on 4 vCPUs (AMD EPYC), summing to 2.3 min.", "r²SCAN single point, 2 runs (18 atoms, 128 k-points, spin-polarised, light settings): 11 to 27 s each on 16 vCPUs (AMD EPYC).", "r²SCAN relaxation (9 atoms, 216 k-points, spin-polarised, 6 steps): 27 s on 16 vCPUs (AMD EPYC).", "r²SCAN single point (9 atoms, 192 k-points, light settings): 6 s on 4 vCPUs (AMD EPYC).", "r²SCAN single point, 5 runs (18 atoms, spin-polarised): from 8 s to 13 s (both of those: 128 k-points, light settings) on 16 vCPUs (AMD EPYC), summing to 53 s.", "r²SCAN relaxation (18 atoms, 64 k-points, spin-polarised, 5 steps): 11 s on 16 vCPUs (AMD EPYC).", "r²SCAN single point with band energies, 2 runs (18 atoms, 112 k-points, spin-polarised): 15 s (bands at 33 k-points) and 21 s (bands at 87 k-points) on 16 vCPUs (AMD EPYC).", "Together these used 54 vCPU-minutes."]}}